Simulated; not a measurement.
{"formula": "Ca3AuSn3", "space_group": "C2/m", "property": "Bader charges", "method": {"name": "r²SCAN, with Bader's analysis of the density", "program": "our DFT code", "known_error": "In our tests on over 100 crystals, our DFT code's and VASP's mean charges of an element differed by 0.01 e in the median, and by about 0.3 e at most, in perchlorates, where our DFT code's match a calculation with all the electrons."}, "notes": ["Sites are numbered by element in the order of the structure's list, and are given only where an element's atoms differ by 0.05 e or more.", "A Bader charge is not an oxidation state: in a salt it's usually smaller, and in an alloy it also counts how the atoms share the space.", "Our own script averages the atoms' charges, and gives any maximum of the density on a bond between two like atoms of a non-metal or metalloid to those atoms.", "Electrons between the atoms, as in an electride, count as an atom's unless the density has a maximum there.", "The values leave out spin–orbit coupling."], "structure": {"cell": {"a": 11.27, "b": 4.723, "c": 15.394, "beta": 109.48}, "sites": [["Ca", "4i", 0.0381, 0, 0.3838], ["Ca", "4i", 0.0965, 0, 0.9201], ["Ca", "4i", 0.2397, 0, 0.2341], ["Au", "4i", 0.2508, 0, 0.614], ["Sn", "4i", 0.3632, 0, 0.4611], ["Sn", "4i", 0.3829, 0, 0.9236], ["Sn", "4i", 0.4714, 0, 0.7664]], "relaxed_in": "r²SCAN", "starting_structure": "a calculated one from the Alexandria database"}, "values": {"mean_charges_e": {"Ca": 1.38, "Au": -1.29, "Sn": -0.95}, "charges_of_unlike_sites_e": {"Sn1": -0.3, "Sn2": -1.33, "Sn3": -1.23}, "mean_basin_volumes_Å3": {"Ca": 15.5, "Au": 31.4, "Sn": 38.4}}, "ground_state": {"method": "r²SCAN", "program": "our DFT code", "energy_above_hull_meV_per_atom": 0, "magnetic_order": "none"}, "run_times": {"this_property": ["Our DFT code, r²SCAN single point with Bader charges (14 atoms, 288 k-points): 24 s on 16 vCPUs (AMD EPYC)."]}}